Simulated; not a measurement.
{"material": "TiN(001) on TiO₂(101) (anatase structure)", "family": "metal films on oxides and halides", "design": {"metal": "TiN(001)", "substrate": "anatase(101)"}, "interface": "TiN(001) on TiO₂(101) (anatase structure)", "metal_structure": "rock salt", "model": "A clean film on a clean face, at 0 K. It is strained to a common cell with at least six of its atoms to a layer, and never to a smaller one or a multiple of that, even where the two lattices match, so it usually meets the face at many different sites. The work of adhesion is the work to part them, or twice the metal's surface energy if that is less. The contact angle follows from it by the Young–Dupré equation.", "method": "r²SCAN+rVV10 with PAW at 450 eV, in the DFT code. The learned potential PET-MAD searched for the face's reconstruction and the film's placing, and DFT relaxed the lowest that it found, with the ceramic's lower half held and the film's outer layers rigid. There is no dipole correction. Each material's crystal and surface energy, and an insulator's band edges, were calculated once beforehand, and aren't among this design's timed runs.", "check_against_measurements": {"summary": "The work of adhesion was compared with published wetting, mostly read at second hand (Harding 1970, Ogino 1973, Li 1992, Gladkikh 2015, and others). Nearly all is of liquid drops, whose works were divided by 0.78, the median ratio of the liquids' measured tensions to the calculated surface energies. On 46 pairs, changes were 0.73 J/m² off, against 0.84 for predicting none, but changes of substrate alone were no better than predicting none, and Fe, Co and Ni on silica came out about 1 J/m² too low. So the least change is supported only for a change of metal. A single contact angle, fitted to all pairs, does better, at 0.60. Pairs that reacted in the laboratory were left out, though some are allowed here, such as Ti on MgO. The angle was not scored, and the height and the barrier are unchecked. Three pairs that were found later, on Y₂O₃ and BaTiO₃, were missed by 0.4 to 0.6 J/m², and leave those figures nearly as they are. Only 16 of the listed crystals were compared, so the rest are unchecked, as are films of Sb, Bi and compounds.", "properties": {"work of adhesion": {"bar": "missed, with an error in a change of 0.73 J/m² where at most 0.45 was allowed, and 73% of signs right where 80% were needed", "least_change_taken_as_resolved": "0.8 J/m²"}}, "failed": {"a work of adhesion's change between two substrates": "an error in a change of 0.68 J/m², against a bar of 0.45 and 0.60 for predicting no change"}}, "warnings": ["A barrier below about 1 eV may be no barrier at all, since r²SCAN's Fermi level stops near its own conduction edge, which lies up to 0.8 eV below HSE06's.", "There is no Hubbard U, and no spin unless the metal is a magnet, so electrons that pass to the oxide's cations are poorly described.", "The film is perfectly ordered, and none of its elements is let gather at a face. Its contact angle is only formal."], "work_of_adhesion_J_per_m2": 1.05, "work_to_part_J_per_m2": 1.05, "work_to_part_before_sides_relax_J_per_m2": 2.2, "work_to_part_by_PET_MAD_J_per_m2": 0.56, "given_back_as_sides_relax_J_per_m2": {"film": 0.42, "ceramic": 0.74}, "contact_angle_degrees": 114, "metal_surface_energy_J_per_m2": 1.78, "ceramic_surface_energy_mean_of_both_faces_J_per_m2": 0.91, "first_layer_above_highest_ceramic_atom_angstrom": 1.97, "first_layer_to_nearest_ceramic_atom": {"N–O": {"least_angstrom": 2.48, "mean_angstrom": 2.72, "film_atoms": 13, "film_atoms_near_the_least": 8, "near_means_within_angstrom": 0.35}, "N–Ti": {"least_angstrom": 2.11, "mean_angstrom": 3.3, "film_atoms": 13, "film_atoms_near_the_least": 1, "near_means_within_angstrom": 0.35}, "Ti–O": {"least_angstrom": 1.95, "mean_angstrom": 2.45, "film_atoms": 13, "film_atoms_near_the_least": 8, "near_means_within_angstrom": 0.35}, "Ti–Ti": {"least_angstrom": 2.94, "mean_angstrom": 3.29, "film_atoms": 13, "film_atoms_near_the_least": 8, "near_means_within_angstrom": 0.35}}, "in_the_top_angstrom_of_a_cell_of_the_bare_face": "2 O and 1 Ti", "area_angstrom2": 116.1, "film_principal_strains": [0.0515, -0.0486], "angle_as_laid_between_film_shortest_in_plane_bond_and_face_shortest_repeat_degrees": 10.3, "k_mesh": [3, 2, 1], "electron_barrier_with_HSE06_edges_eV": 0.08, "ceramic_HSE06_gap_on_its_mesh_eV": 3.67, "barrier_range_over_the_middle_atoms_eV": 0.38, "barrier_definition": "The bulk's HSE06 conduction edge, lined up on the electrostatic potential at the slab's middle atoms, less the slab's r²SCAN+rVV10 Fermi level. The range is the span of those atoms' line-ups. That span is between single sites of a thin, relaxed slab, and isn't the mean's error. In 173 test designs the innermost atoms alone moved the mean by at most about 0.25 eV.", "bulk_HSE06_and_r2SCAN_edges_seconds_on_16_CPUs": 140, "structure_relaxed_by_PET_MAD": {"cell_angstrom": [[-9.616, 3.543, 0.0], [-3.916, -10.629, 0.0], [0.0, 0.0, 28.797]], "elements": ["O", "O", "O", "O", "O", "O", "Ti", "Ti", "Ti", "Ti", "Ti", "Ti", "O", "O", "O", "O", "O", "O", "O", "O", "O", "O", "O", "O", "Ti", "Ti", "Ti", "Ti", "Ti", "Ti", "O", "O", "O", "O", "O", "O", "O", "O", "O", "O", "O", "O", "Ti", "Ti", "Ti", "Ti", "Ti", "Ti", "O", "O", "O", "O", "O", "O", "O", "O", "O", "O", "O", "O", "Ti", "Ti", "Ti", "Ti", "Ti", "Ti", "O", "O", "O", "O", "O", "O", "O", "O", "O", "O", "O", "O", "Ti", "Ti", "Ti", "Ti", "Ti", "Ti", "O", "O", "O", "O", "O", "O", "O", "O", "O", "O", "O", "O", "Ti", "Ti", "Ti", "Ti", "Ti", "Ti", "O", "O", "O", "O", "O", "O", "Ti", "Ti", "Ti", "Ti", "Ti", "Ti", "Ti", "Ti", "Ti", "Ti", "Ti", "Ti", "Ti", "N", "N", "N", "N", "N", "N", "N", "N", "N", "N", "N", "N", "N", "Ti", "Ti", "Ti", "Ti", "Ti", "Ti", "Ti", "Ti", "Ti", "Ti", "Ti", "Ti", "Ti", "N", "N", "N", "N", "N", "N", "N", "N", "N", "N", "N", "N", "N", "Ti", "Ti", "Ti", "Ti", "Ti", "Ti", "Ti", "Ti", "Ti", "Ti", "Ti", "Ti", "Ti", "N", "N", "N", "N", "N", "N", "N", "N", "N", "N", "N", "N", "N", "Ti", "Ti", "Ti", "Ti", "Ti", "Ti", "Ti", "Ti", "Ti", "Ti", "Ti", "Ti", "Ti", "N", "N", "N", "N", "N", "N", "N", "N", "N", "N", "N", "N", "N"], "positions_angstrom": [[-2.607, -5.076, 5.5], [-8.068, -5.076, 5.5], [-1.302, -1.533, 5.5], [-6.762, -1.533, 5.5], [-3.912, -8.618, 5.5], [-5.457, 2.01, 5.5], [-4.117, -4.518, 6.312], [-9.578, -4.518, 6.312], [-2.812, -0.976, 6.312], [-8.272, -0.976, 6.312], [-5.422, -8.061, 6.312], [-10.883, -8.061, 6.312], [-5.259, -6.11, 6.119], [-10.72, -6.11, 6.119], [-3.954, -2.567, 6.119], [-9.415, -2.567, 6.119], [-6.564, -9.653, 6.119], [-8.109, 0.976, 6.119], [-5.957, -3.84, 6.902], [-11.418, -3.84, 6.902], [-4.652, -0.298, 6.902], [-10.113, -0.298, 6.902], [-7.262, -7.383, 6.902], [-12.723, -7.383, 6.902], [-6.956, -5.484, 6.95], [-12.417, -5.484, 6.95], [-5.651, -1.941, 6.95], [-11.112, -1.941, 6.95], [-8.262, -9.027, 6.95], [-9.806, 1.602, 6.95], [-3.273, -4.829, 7.853], [-8.734, -4.829, 7.853], [-1.968, -1.286, 7.853], [-7.429, -1.286, 7.853], [-4.579, -8.372, 7.853], [-10.04, -8.372, 7.853], [-6.627, -5.606, 8.957], [-12.087, -5.606, 8.957], [-5.321, -2.063, 8.957], [-10.782, -2.063, 8.957], [-4.016, 1.48, 8.957], [-9.477, 1.48, 8.957], [-2.85, -4.986, 9.723], [-8.311, -4.986, 9.723], [-1.545, -1.443, 9.723], [-7.006, -1.443, 9.723], [-4.156, -8.528, 9.723], [-5.701, 2.1, 9.723], [-3.851, -6.629, 9.87], [-9.312, -6.629, 9.87], [-2.546, -3.086, 9.87], [-8.007, -3.086, 9.87], [-1.241, 0.457, 9.87], [-6.702, 0.457, 9.87], [-4.595, -4.347, 10.444], [-10.062, -4.342, 10.4], [-3.292, -0.802, 10.474], [-8.762, -0.807, 10.429], [-5.901, -7.868, 10.43], [-7.46, 2.756, 10.4], [-5.625, -5.975, 10.518], [-11.11, -5.962, 10.493], [-4.319, -2.436, 10.49], [-9.792, -2.437, 10.462], [-3.018, 1.121, 10.485], [-8.474, 1.11, 10.451], [-7.26, -5.365, 11.352], [-12.726, -5.285, 11.414], [-5.995, -1.856, 11.298], [-11.451, -1.86, 11.374], [-8.564, -8.909, 11.325], [-10.177, 1.68, 11.35], [-5.124, -6.133, 12.659], [-10.666, -6.115, 12.435], [-3.936, -2.654, 12.52], [-9.397, -2.668, 12.445], [-6.389, -9.587, 12.462], [-8.061, 0.991, 12.352], [-6.866, -5.514, 13.263], [-12.361, -5.506, 13.386], [-5.723, -1.873, 13.221], [-11.023, -1.991, 13.288], [-8.182, -9.092, 13.27], [-9.861, 1.566, 13.282], [-6.604, -3.59, 13.402], [-12.164, -3.485, 13.718], [-5.366, 0.005, 13.172], [-11.01, -0.14, 13.51], [-7.875, -7.177, 13.293], [-13.37, -7.12, 13.36], [-3.637, -4.702, 14.739], [-8.589, -4.841, 14.142], [-1.894, -1.388, 14.146], [-7.385, -1.22, 13.964], [-4.48, -8.571, 14.599], [-5.919, 2.224, 14.142], [-4.39, -6.482, 14.382], [-9.632, -6.463, 13.838], [-3.192, -2.905, 14.115], [-8.398, -2.912, 13.911], [-1.664, 0.546, 13.984], [-7.134, 0.723, 13.81], [-6.151, -6.166, 14.926], [-11.034, -5.917, 14.889], [-4.812, -2.132, 14.836], [-9.804, -2.141, 14.852], [-7.242, -9.835, 14.808], [-8.623, 1.389, 14.705], [-17.534, -0.54, 17.071], [-11.876, -3.487, 17.091], [-10.376, -5.952, 16.934], [-15.94, -2.924, 16.909], [-14.26, -5.333, 16.924], [-12.693, -7.946, 17.014], [-11.086, -10.343, 17.102], [-18.33, -4.841, 17.048], [-16.679, -7.153, 16.88], [-15.036, -9.743, 17.093], [-9.546, -1.664, 16.902], [-19.006, -9.207, 16.859], [-13.496, -1.052, 16.894], [-15.508, -0.731, 16.934], [-9.918, -3.813, 16.971], [-17.96, -2.69, 16.89], [-13.87, -3.187, 16.793], [-12.333, -5.654, 17.047], [-10.711, -8.151, 16.963], [-18.696, -7.013, 16.908], [-16.286, -5.05, 16.98], [-14.673, -7.534, 16.832], [-13.078, -10.087, 17.019], [-7.516, -1.891, 16.888], [-16.992, -9.491, 16.928], [-11.506, -1.306, 16.99], [-7.519, -1.884, 19.04], [-11.522, -1.312, 19.08], [-9.91, -3.785, 19.093], [-15.499, -0.737, 19.051], [-13.931, -3.197, 19.034], [-12.311, -5.678, 19.093], [-10.693, -8.128, 19.083], [-17.92, -2.685, 19.048], [-16.286, -5.1, 19.064], [-14.692, -7.527, 19.032], [-13.068, -10.07, 19.11], [-18.66, -7.047, 19.054], [-17.07, -9.485, 19.058], [-17.52, -0.506, 19.056], [-11.917, -3.489, 19.066], [-10.308, -5.957, 19.041], [-15.913, -2.925, 19.03], [-14.297, -5.375, 19.035], [-12.694, -7.862, 19.036], [-11.058, -10.325, 19.071], [-18.302, -4.852, 19.049], [-16.673, -7.284, 18.997], [-15.062, -9.747, 19.066], [-9.523, -1.609, 19.033], [-19.048, -9.208, 19.002], [-13.516, -1.031, 19.027], [-17.527, -0.49, 21.184], [-11.911, -3.488, 21.184], [-10.294, -5.941, 21.184], [-15.91, -2.943, 21.184], [-14.294, -5.396, 21.184], [-12.677, -7.848, 21.184], [-11.06, -10.301, 21.184], [-18.294, -4.85, 21.184], [-16.677, -7.303, 21.184], [-15.06, -9.756, 21.184], [-9.528, -1.58, 21.184], [-19.06, -9.211, 21.184], [-13.527, -1.035, 21.184], [-15.527, -0.763, 21.184], [-9.911, -3.76, 21.184], [-17.91, -2.67, 21.184], [-13.91, -3.215, 21.184], [-12.294, -5.668, 21.184], [-10.677, -8.121, 21.184], [-18.677, -7.031, 21.184], [-16.294, -5.123, 21.184], [-14.677, -7.576, 21.184], [-13.06, -10.028, 21.184], [-7.528, -1.853, 21.184], [-17.06, -9.484, 21.184], [-11.527, -1.308, 21.184], [-7.528, -1.853, 23.297], [-11.527, -1.308, 23.297], [-9.911, -3.76, 23.297], [-15.527, -0.763, 23.297], [-13.91, -3.215, 23.297], [-12.294, -5.668, 23.297], [-10.677, -8.121, 23.297], [-17.91, -2.67, 23.297], [-16.294, -5.123, 23.297], [-14.677, -7.576, 23.297], [-13.06, -10.029, 23.297], [-18.677, -7.031, 23.297], [-17.06, -9.484, 23.297], [-17.527, -0.49, 23.297], [-11.911, -3.488, 23.297], [-10.294, -5.941, 23.297], [-15.91, -2.943, 23.297], [-14.294, -5.396, 23.297], [-12.677, -7.848, 23.297], [-11.06, -10.301, 23.297], [-18.294, -4.85, 23.297], [-16.677, -7.303, 23.297], [-15.06, -9.756, 23.297], [-9.528, -1.58, 23.297], [-19.06, -9.211, 23.297], [-13.527, -1.035, 23.297]]}, "structure_relaxed_by_DFT": {"cell_angstrom": [[-9.616, 3.543, 0.0], [-3.916, -10.629, 0.0], [0.0, 0.0, 28.797]], "elements": ["O", "O", "O", "O", "O", "O", "Ti", "Ti", "Ti", "Ti", "Ti", "Ti", "O", "O", "O", "O", "O", "O", "O", "O", "O", "O", "O", "O", "Ti", "Ti", "Ti", "Ti", "Ti", "Ti", "O", "O", "O", "O", "O", "O", "O", "O", "O", "O", "O", "O", "Ti", "Ti", "Ti", "Ti", "Ti", "Ti", "O", "O", "O", "O", "O", "O", "O", "O", "O", "O", "O", "O", "Ti", "Ti", "Ti", "Ti", "Ti", "Ti", "O", "O", "O", "O", "O", "O", "O", "O", "O", "O", "O", "O", "Ti", "Ti", "Ti", "Ti", "Ti", "Ti", "O", "O", "O", "O", "O", "O", "O", "O", "O", "O", "O", "O", "Ti", "Ti", "Ti", "Ti", "Ti", "Ti", "O", "O", "O", "O", "O", "O", "Ti", "Ti", "Ti", "Ti", "Ti", "Ti", "Ti", "Ti", "Ti", "Ti", "Ti", "Ti", "Ti", "N", "N", "N", "N", "N", "N", "N", "N", "N", "N", "N", "N", "N", "Ti", "Ti", "Ti", "Ti", "Ti", "Ti", "Ti", "Ti", "Ti", "Ti", "Ti", "Ti", "Ti", "N", "N", "N", "N", "N", "N", "N", "N", "N", "N", "N", "N", "N", "Ti", "Ti", "Ti", "Ti", "Ti", "Ti", "Ti", "Ti", "Ti", "Ti", "Ti", "Ti", "Ti", "N", "N", "N", "N", "N", "N", "N", "N", "N", "N", "N", "N", "N", "Ti", "Ti", "Ti", "Ti", "Ti", "Ti", "Ti", "Ti", "Ti", "Ti", "Ti", "Ti", "Ti", "N", "N", "N", "N", "N", "N", "N", "N", "N", "N", "N", "N", "N"], "positions_angstrom": [[-2.607, -5.076, 5.5], [-8.068, -5.076, 5.5], [-1.302, -1.533, 5.5], [-6.762, -1.533, 5.5], [-3.912, -8.618, 5.5], [-5.457, 2.01, 5.5], [-4.117, -4.518, 6.312], [-9.578, -4.518, 6.312], [-2.812, -0.976, 6.312], [-8.272, -0.976, 6.312], [-5.422, -8.061, 6.312], [-10.883, -8.061, 6.312], [-5.259, -6.11, 6.119], [-10.72, -6.11, 6.119], [-3.954, -2.567, 6.119], [-9.415, -2.567, 6.119], [-6.564, -9.653, 6.119], [-8.109, 0.976, 6.119], [-5.957, -3.84, 6.902], [-11.418, -3.84, 6.902], [-4.652, -0.298, 6.902], [-10.113, -0.298, 6.902], [-7.262, -7.383, 6.902], [-12.723, -7.383, 6.902], [-6.956, -5.484, 6.95], [-12.417, -5.484, 6.95], [-5.651, -1.941, 6.95], [-11.112, -1.941, 6.95], [-8.262, -9.027, 6.95], [-9.806, 1.602, 6.95], [-3.273, -4.829, 7.853], [-8.734, -4.829, 7.853], [-1.968, -1.286, 7.853], [-7.429, -1.286, 7.853], [-4.579, -8.372, 7.853], [-10.04, -8.372, 7.853], [-6.627, -5.606, 8.957], [-12.087, -5.606, 8.957], [-5.321, -2.063, 8.957], [-10.782, -2.063, 8.957], [-4.016, 1.48, 8.957], [-9.477, 1.48, 8.957], [-2.85, -4.986, 9.723], [-8.311, -4.986, 9.723], [-1.545, -1.443, 9.723], [-7.006, -1.443, 9.723], [-4.156, -8.528, 9.723], [-5.701, 2.1, 9.723], [-3.851, -6.629, 9.87], [-9.312, -6.629, 9.87], [-2.546, -3.086, 9.87], [-8.007, -3.086, 9.87], [-1.241, 0.457, 9.87], [-6.702, 0.457, 9.87], [-4.594, -4.342, 10.427], [-10.072, -4.339, 10.394], [-3.292, -0.796, 10.463], [-8.767, -0.807, 10.432], [-5.9, -7.868, 10.414], [-7.455, 2.751, 10.441], [-5.595, -5.978, 10.556], [-11.089, -5.971, 10.496], [-4.303, -2.439, 10.491], [-9.782, -2.446, 10.478], [-2.998, 1.12, 10.481], [-8.474, 1.099, 10.478], [-7.283, -5.325, 11.337], [-12.727, -5.287, 11.408], [-6.001, -1.834, 11.292], [-11.465, -1.844, 11.377], [-8.567, -8.898, 11.316], [-10.181, 1.702, 11.354], [-5.164, -6.096, 12.587], [-10.64, -6.064, 12.45], [-3.948, -2.626, 12.485], [-9.426, -2.674, 12.461], [-6.394, -9.558, 12.439], [-8.116, 0.943, 12.4], [-6.782, -5.478, 13.188], [-12.341, -5.505, 13.323], [-5.732, -1.822, 13.187], [-11.054, -1.992, 13.266], [-8.166, -9.035, 13.222], [-9.844, 1.596, 13.257], [-6.614, -3.542, 13.388], [-12.156, -3.514, 13.744], [-5.383, 0.061, 13.163], [-11.002, -0.128, 13.535], [-7.887, -7.116, 13.228], [-13.381, -7.119, 13.335], [-3.627, -4.706, 14.644], [-8.565, -4.783, 14.25], [-1.899, -1.382, 14.108], [-7.372, -1.173, 13.991], [-4.479, -8.612, 14.562], [-5.845, 2.271, 14.205], [-4.361, -6.546, 14.564], [-9.569, -6.402, 13.868], [-3.19, -2.915, 14.067], [-8.378, -2.876, 13.931], [-1.675, 0.528, 13.958], [-7.092, 0.781, 13.842], [-6.183, -6.199, 14.868], [-11.054, -5.929, 14.855], [-4.799, -2.122, 14.789], [-9.825, -2.096, 14.83], [-7.26, -9.813, 14.755], [-8.536, 1.55, 14.762], [-17.558, -0.637, 16.89], [-11.85, -3.482, 16.938], [-10.393, -6.002, 16.816], [-15.952, -3.002, 16.782], [-14.238, -5.332, 16.753], [-12.715, -8.118, 16.774], [-11.082, -10.44, 16.971], [-18.35, -4.863, 16.883], [-16.673, -7.152, 16.776], [-15.058, -9.837, 16.966], [-9.526, -1.652, 16.775], [-18.996, -9.236, 16.743], [-13.505, -1.101, 16.753], [-15.517, -0.765, 16.862], [-9.923, -3.865, 16.892], [-17.982, -2.748, 16.773], [-13.869, -3.213, 16.661], [-12.34, -5.66, 16.967], [-10.718, -8.19, 16.886], [-18.703, -7.071, 16.808], [-16.288, -5.093, 16.912], [-14.661, -7.588, 16.73], [-13.088, -10.167, 16.915], [-7.515, -1.936, 16.79], [-16.996, -9.543, 16.851], [-11.511, -1.35, 16.912], [-7.525, -1.956, 18.917], [-11.531, -1.356, 18.971], [-9.914, -3.837, 18.971], [-15.513, -0.778, 18.929], [-13.936, -3.243, 18.823], [-12.326, -5.733, 18.961], [-10.708, -8.14, 18.952], [-17.925, -2.722, 18.913], [-16.29, -5.139, 18.964], [-14.679, -7.561, 18.874], [-13.07, -10.106, 18.993], [-18.664, -7.098, 18.926], [-17.077, -9.537, 18.933], [-17.528, -0.555, 18.919], [-11.924, -3.526, 18.933], [-10.316, -5.998, 18.924], [-15.925, -2.971, 18.918], [-14.307, -5.42, 18.908], [-12.703, -7.921, 18.895], [-11.061, -10.369, 18.943], [-18.313, -4.896, 18.907], [-16.672, -7.319, 18.884], [-15.068, -9.796, 18.938], [-9.528, -1.655, 18.92], [-19.059, -9.254, 18.89], [-13.526, -1.076, 18.908], [-17.535, -0.535, 21.058], [-11.919, -3.533, 21.058], [-10.302, -5.986, 21.058], [-15.918, -2.988, 21.058], [-14.302, -5.44, 21.058], [-12.685, -7.893, 21.058], [-11.068, -10.346, 21.058], [-18.302, -4.895, 21.058], [-16.685, -7.348, 21.058], [-15.068, -9.801, 21.058], [-9.536, -1.625, 21.058], [-19.068, -9.256, 21.058], [-13.535, -1.08, 21.058], [-15.535, -0.808, 21.058], [-9.919, -3.805, 21.058], [-17.918, -2.715, 21.058], [-13.918, -3.26, 21.058], [-12.302, -5.713, 21.058], [-10.685, -8.166, 21.058], [-18.685, -7.076, 21.058], [-16.302, -5.168, 21.058], [-14.685, -7.621, 21.058], [-13.068, -10.073, 21.058], [-7.536, -1.898, 21.058], [-17.068, -9.528, 21.058], [-11.535, -1.352, 21.058], [-7.536, -1.898, 23.171], [-11.535, -1.353, 23.171], [-9.919, -3.805, 23.171], [-15.535, -0.808, 23.171], [-13.918, -3.26, 23.171], [-12.302, -5.713, 23.171], [-10.685, -8.166, 23.171], [-17.918, -2.715, 23.171], [-16.302, -5.168, 23.171], [-14.685, -7.621, 23.171], [-13.068, -10.074, 23.171], [-18.685, -7.076, 23.171], [-17.068, -9.528, 23.171], [-17.535, -0.535, 23.171], [-11.919, -3.533, 23.171], [-10.302, -5.986, 23.171], [-15.918, -2.988, 23.171], [-14.302, -5.44, 23.171], [-12.685, -7.893, 23.171], [-11.068, -10.346, 23.171], [-18.302, -4.895, 23.171], [-16.685, -7.348, 23.171], [-15.068, -9.801, 23.171], [-9.536, -1.625, 23.171], [-19.068, -9.256, 23.171], [-13.535, -1.08, 23.171]]}, "run_times": ["search of a film's placings with PET-MAD (212 atoms): 212 s on 16 vCPUs (Intel Xeon).", "r²SCAN+rVV10 relaxation of a slab, 5 runs (104 to 212 atoms): 59 to 914 s each on 16 vCPUs (AMD EPYC, Intel Xeon).", "r²SCAN+rVV10 levels of a slab (212 atoms): 122 s on 16 vCPUs (AMD EPYC)."]}